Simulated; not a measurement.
{"formula": "Sc2O3", "space_group": "Pnma", "property": "pair of antisites", "of": {"defect": "O and Sc on each other's sites", "charge": 0}, "method": {"name": "r²SCAN supercell, relaxed in a fixed cell", "program": "dft", "known_error": "It wasn't checked against measurement; in our tests larger cells changed it by up to 0.52 eV, and may change it by more where the two atoms aren't neighbours or leave their sites."}, "notes": ["Two nearby atoms of unlike elements, from among O and Sc, were exchanged in a supercell of 120 atoms that repeats every 10.7 Å, and all atoms were relaxed in the fixed cell.", "Only the neutral defect was calculated, though in a crystal with a gap a charged one may cost less.", "An element's sites are numbered in the order in which the structure lists them.", "The remaining notes are on the crystal's structure and ground state.", "The gap in r²SCAN is typically 20 to 30% too narrow, by our tests."], "caution": "The crystal's structure or ground state is in some doubt; see the notes after the results.", "structure": {"cell": {"a": 5.613, "b": 3.049, "c": 12.067}, "sites": [["Sc", "4c", 0.1781, 0.25, 0.1984], ["Sc", "4c", 0.2605, 0.25, 0.951], ["O", "4c", 0.026, 0.25, 0.3948], ["O", "4c", 0.1353, 0.25, 0.7797], ["O", "4c", 0.3647, 0.25, 0.5646]], "relaxed_in": "r²SCAN", "starting_structure": "a calculated one from the Materials Cloud three-dimensional crystals database, as copied in the data set Massive Atomic Diversity"}, "values": {"energy_to_exchange_two_nearby_atoms_eV": 9.24}, "ground_state": {"method": "r²SCAN", "program": "dft", "energy_above_hull_meV_per_atom": 151, "magnetic_order": "none"}, "notes_on_the_results": {"notes": ["The cheapest pair that stays exchanged is O3–Sc1 (3.63 Å), whose exchange takes 9.24 eV.", "The mean distance to the atoms that were nearest to each site goes from 2.24 to 2.81 Å with Sc on O3's site (5 Sc and 1 O, which end at 2.61 to 3.21 Å) and from 2.23 to 2.76 Å with O on Sc1's site (7 O, which end at 2.34 to 2.95 Å). Those atoms are each site's nearest before the swap, and needn't be so afterwards. The distances that shorten by 0.4 Å or more, to under 3.6 Å, are 1 O–Sc from 3.07 to 1.89 Å, 1 Sc–Sc from 3.40 to 2.80 Å, 3 O–Sc from 2.52 to 1.98 Å, 4 O–Sc from 2.69 to 2.02 Å, 1 O–Sc from 2.90 to 2.03 Å, 1 O–Sc from 3.07 to 2.04 Å and 37 more, which may include new bonds. In all, 5 Sc and 6 O move by 0.6 to 1.8 Å.", "The crystal's gap in r²SCAN is 2.89 eV, and the swap leaves no level deep in it, and no free electrons or holes.", "One Sc lies 6.3 Å away, about as far as the supercell reaches, yet its bond to one O, which is 4.4 Å from the defect, goes from 2.23 to 2.13 Å. So the distortion may be that of the defect and its copies together, and a lone one's may differ. A learned potential (PET-OMat) gave DFT its first guess, and looked for other minima only for other pairs. O1–Sc2 (2.05 Å), O2–Sc1 (2.34 Å), O3–Sc2 (2.17 Å), O3–Sc1 (2.23 Å), O2–Sc2 (2.18 Å), O3–Sc2 (2.23 Å), O2–Sc1 (2.09 Å), O1–Sc1 (2.25 Å), O1–Sc1 (2.52 Å), O1–Sc2 (2.38 Å), O3–Sc1 (4.13 Å), O1–Sc1 (4.30 Å), O2–Sc2 (3.49 Å), O3–Sc2 (3.40 Å), O1–Sc1 (3.79 Å), O1–Sc1 (3.95 Å), O2–Sc2 (3.75 Å), O3–Sc2 (3.78 Å) and O1–Sc1 (3.83 Å) don't count, since on relaxing one of the two atoms goes back to its own site, or to another site of its element, or a like atom takes the site that it left. But the exchange of O1–Sc1 (4.30 Å) then leaves another defect, with an atom of O 1.4 Å from the nearest O site. That takes only about 3.1 eV, on the relaxation's k-points and with no further check, so the crystal may disorder more easily than its swap suggests. A further pair was relaxed only with that potential, which can't rule out O2–Sc1 (4.15 Å). The relaxation kept any symmetry that the pair has, which may be all that stops its atoms from going back.", "The remaining notes are on the crystal's structure and ground state.", "The crystal lies 151 meV per atom above another structure of this formula, a measured one (COD 4501808) in space group Ia-3."]}, "run_times": {"this_property": ["The learned potential PET-OMat, relaxations of a supercell with an antisite pair, 2 runs (120 atoms): 90 s (9 defect positions) and 3.4 min (12 defect positions) on 16 vCPUs.", "r²SCAN relaxation in a fixed cell, 21 runs (120 atoms, 6 k-points): from 57 s (13 steps) to 4.6 min (25 steps) on 16 vCPUs, summing to 46 min.", "r²SCAN single point, 41 runs (120 atoms): from 38 s to 1.8 min (both of those: 6 k-points, spin-polarised) on 16 vCPUs, summing to 50 min.", "r²SCAN single point, 2 runs (20 atoms): 11 s (36 k-points) and 17 s (96 k-points) on 4 vCPUs (Intel Xeon).", "Together these used 27 vCPU-hours.", "Its runs, timed or not, include those on the perfect crystal."]}}